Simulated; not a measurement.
{"formula": "PbGd2F8", "space_group": "C2/m", "property": "refractive index and optical absorption", "method": {"name": "r²SCAN by independent particles, moved to HSE06's gap, without excitons, local fields, phonons or spin–orbit coupling", "program": "dft", "known_error": "We have no test on magnets, and in our tests on 54 other crystals with direct gaps over 1.2 eV, it missed the refractive index measured below the gap by 3% on average."}, "notes": ["In a magnet one shift for all transitions is crude, and those within an ion's own shell, which colour many such crystals, are missing. If p, d or f levels of Pb form a band edge, spin–orbit coupling mixes them, which can brighten a weak or forbidden transition, though not one that parity forbids. r²SCAN misplaces the f levels of Gd, so the transitions from or to them are unreliable.", "Spin–orbit coupling, which is left out, narrows the band gap by an estimated 0.71 eV, and may move the onsets by as much.", "The onsets share the error of HSE06's gap. In our tests on ten halides of Tl or Pb, HSE06 without spin–orbit coupling missed the measured gap by 0.3 eV on average, either way.", "Coordinates of k are in the reciprocal axes of the conventional cell.", "The remaining notes are on the crystal's structure and ground state.", "Without spin–orbit coupling, the gap in r²SCAN of a halide of Tl or Pb is typically about 10% too narrow.", "With spin–orbit coupling a gap in r²SCAN is usually too narrow, so it needn't be nearer the real one than the gap without.", "r²SCAN can choose the wrong magnetic order, or give one to a crystal that really has none."], "caution": "The crystal's structure or ground state is in some doubt; see the notes after the results.", "structure": {"cell": {"a": 7.014, "b": 10.435, "c": 4.283, "beta": 102.13}, "sites": [["Pb", "2a", 0, 0, 0], ["Gd", "4h", 0, 0.3215, 0.5], ["F", "4g", 0, 0.246, 0], ["F", "4i", 0.3782, 0, 0.2049], ["F", "8j", 0.1893, 0.1357, 0.5733]], "relaxed_in": "r²SCAN", "starting_structure": "a calculated one, made by putting other elements into a structure from the Materials Project or the Crystallography Open Database and relaxing it with the learned potential PET-OMat"}, "values": {"refractive_index_at_long_wavelengths": 1.68, "electronic_permittivity": 2.81, "refractive_index_at_589_nm": 1.69, "refractive_index_at_589_nm_by_polarisation": {"nearly perpendicular to the ab plane": 1.68, "at 10° from a": 1.7, "along b": 1.71}, "birefringence_at_long_wavelengths": 0.029, "birefringence_at_589_nm": 0.029, "abbe_number": 61, "onset_of_direct_absorption_at_1_per_μm_eV": 7.38, "onset_above_band_gap_eV": 0.11, "onset_of_direct_absorption_at_10_per_μm_eV": 7.41, "direct_absorption_at_589_nm_per_μm": 0, "efficiency_of_an_ideal_solar_cell_0.5_μm_thick_by_direct_absorption_percent": 0.0}, "ground_state": {"method": "r²SCAN", "program": "dft", "energy_above_hull_meV_per_atom": 27, "magnetic_order": "antiferromagnetic", "kind_of_order_is_decided_in_this_method": false}, "notes_on_the_results": {"notes": ["Every transition is moved up by 1.11 eV, which makes the least direct gap 7.38 eV, as in HSE06. The band gap in HSE06 is 7.27 eV, and without phonons nothing is absorbed between the two.", "The transition across r²SCAN's least direct gap, at a point near k = (0.14, 1, −0.15), is weak: its Kane energy 2|p|²/m is 0.07 eV, as a mean over polarisations. That is summed over the 3 transitions within about 0.03 eV of the lowest. The first transition at that point whose mean Kane energy is 1 eV or more lies 0.62 eV higher. But absorption is strong just above that gap, so the transition across the least direct gap doesn't describe the edge.", "Up to 14 eV, the mean ε₂, smoothed by 0.1 eV, has peaks of 4.0 at 8.9 eV, 2.7 at 11.8 eV and 3.3 at 13.3 eV.", "The remaining notes are on the crystal's structure and ground state.", "The magnetic order is undecided, since the lowest states are too close to rank with confidence.", "The gap depends on the order: in r²SCAN and on the same k-points, another state, with a net moment of 14.0 μB per formula unit, has a gap that is 0.11 eV narrower."]}, "run_times": {"this_property": ["HSE06 single point with band energies (11 atoms, 36 k-points, bands at 8 k-points, spin-polarised): 53 s on 16 vCPUs (Intel Xeon).", "r²SCAN single point with independent-particle optics (11 atoms, 288 k-points, 72-point k-mesh for the optics, 113 bands, k·p interpolation between the k-points, spin-polarised): 60 s on 16 vCPUs (Intel Xeon).", "r²SCAN single point with independent-particle optics (11 atoms, 288 k-points, 1 k-point for the optics, 48 empty bands, spin-polarised): 86 s on 16 vCPUs (Intel Xeon).", "Together these used 53 vCPU-minutes."]}}